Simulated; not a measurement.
{"formula": "Pt3AuZn2", "space_group": "P4/mmm", "property": "optical response and colour of a metal", "method": {"name": "r²SCAN", "program": "dft", "known_error": "In our tests on 21 metals, its reflectance near 633 nm missed the measured one by 4 percentage points in the median, but by 19 to 28 in copper, TiN and AuAl₂, and in an earlier test by 38 in VN."}, "notes": ["The spectrum is that of independent particles, without local fields or spin–orbit coupling. The free electrons' damping isn't calculated, but taken as 0.1 eV. The transitions between bands are smeared by 0.1 eV, and their lifetimes, which would smooth peaks and dips, are left out.", "A reflectance is a flat surface's at normal incidence, and the colour is that of its mirror reflection in daylight. They and ε are means over polarisations. The film is free-standing and has that mean ε, and the sunlight is AM1.5G. The sphere is far smaller than the wavelength, and a value for a range is a mean over photon energy.", "The lowest plasmon is taken as the first energy at which ε₁ rises through zero with an ε₂ under 2, or under 5 if that zero is sharp."], "values": {"unscreened_plasma_energy_of_free_electrons_eV": 7.29, "least_unscreened_plasma_energy_over_polarisations_eV": 7.22, "polarisation_of_plasmon_and_onset": "none, as they are those of the mean ε", "lowest_plasmon_eV": null, "interband_onset_eV": null, "reflectance_percent": {"450 nm": 54, "550 nm": 61, "633 nm": 62, "650 nm": 62}, "permittivity_at_633_nm": {"ε1": -6.9, "ε2": 20}, "interband_ε2": {"0.5 eV": 32, "0.75 eV": 19, "1 eV": 17, "1.25 eV": 15, "1.5 eV": 14, "2 eV": 18, "3 eV": 10, "5 eV": 5.6}, "plasmonic_quality_−ε1/ε2_at_633_nm": 0.36, "colour_CIELAB": {"L*": 82, "a*": -1, "b*": 6, "C*": 6}, "sunlight_absorbed_by_an_opaque_piece_percent": 32, "daylight_through_a_10_nm_film_percent": 25, "width_of_hyperbolic_range_eV": 0.0, "absorption_of_a_small_sphere_in_water_um2_per_um3": {"400 to 700 nm": 20, "700 to 1350 nm": 5.4}, "mean_interband_ε2_from_800_to_2500_nm": 18}, "structure": {"cell": {"a": 2.861, "c": 10.914}, "sites": [["Pt", "1a", 0, 0, 0], ["Pt", "2g", 0, 0, 0.312], ["Au", "1d", 0.5, 0.5, 0.5], ["Zn", "2h", 0.5, 0.5, 0.1592]], "relaxed_in": "r²SCAN", "starting_structure": "a calculated one from the Alexandria database"}, "ground_state": {"method": "r²SCAN", "program": "dft", "energy_above_hull_meV_per_atom": 21, "magnetic_order": "none"}, "notes_on_the_results": {"notes": ["The free electrons' plasma energy is 7.29 eV (7.2 across c and 7.4 along c). The mean ε₁ first rises through zero at 4.80 eV, but with an ε₂ of 5.7 that is too damped to count as a plasmon. The mean ε has no plasmon up to 24 eV.", "Up to 8 eV, the mean ε₂ of the transitions between bands has a local peak of 20 at 1.9 eV. It is already over 1 at 0.3 eV, the lowest energy that is looked at, so no onset is given.", "At 633 nm, depending on the polarisation, it reflects 61% across c and 65% along c, a contrast of 4 points.", "The absorption of a small sphere of it in water has no strong, clear peak between 0.5 and 5 eV, but rises to 62 μm² per μm³ by 5 eV. The sphere's plasmon needs ε₁ near −3.5 and a small ε₂.", "From 4.74 eV to 4.84 eV, ε₁ is negative for one polarisation and positive for another, and that is the widest of several such stretches. But to count as hyperbolic it has to be larger in size than ε₂ in both, and no such range is 0.05 eV wide. Within that stretch it comes nearest at 4.78 eV, where ε is −0.14 + 5.9i across c and 0.13 + 5.4i along c."]}, "run_times": {"this_property": ["r²SCAN single point with independent-particle optics (6 atoms, 676 k-points, 338-point k-mesh for the optics, 94 bands, k·p interpolation between the k-points): 51 s on 4 vCPUs (AMD EPYC)."]}}